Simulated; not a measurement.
{"formula": "Ba2WO3F4", "space_group": "Cc", "property": "point defect", "of": {"defect": "S on F's site", "site": ["F", "4a", 0.4619, 0.1664, 0.1905]}, "method": {"name": "HSE06 supercell at one k-point, with the atoms held where r²SCAN left them after a search in PBEsol, and corrected for its size", "program": "VASP 6.6.1, with our DFT code for the band gap and the permittivities, and pydefect 0.10.1 for the correction"}, "notes": ["In such a compound of W, HSE06's gap may be too wide as well as too narrow, and the levels' depths err with it.", "The remaining notes are on the crystal's structure and ground state.", "In a wide-gap oxide of Ti, V, Nb, Ta, Mo or W, the gap in r²SCAN is typically 0 to 15% below the measured edge of absorption, by our tests.", "With spin–orbit coupling a gap in r²SCAN is usually too narrow, so it needn't be nearer the real one than the gap without."], "caution": "Some of these results are doubtful; see the notes after them.", "structure": {"cell": {"a": 11.481, "b": 9.438, "c": 7.186, "beta": 126.06}, "sites": [["Ba", "4a", 0, 0.1181, 0], ["Ba", "4a", 0.2076, 0.3246, 0.6716], ["W", "4a", 0.3827, 0.031, 0.5483], ["O", "4a", 0.0583, 0.4077, 0.1783], ["O", "4a", 0.2833, 0.1835, 0.3929], ["O", "4a", 0.3674, 0.0607, 0.7919], ["F", "4a", 0.0022, 0.1507, 0.3785], ["F", "4a", 0.1886, 0.0834, 0.893], ["F", "4a", 0.32, 0.4628, 0.0567], ["F", "4a", 0.4619, 0.1664, 0.1905]], "relaxed_in": "r²SCAN", "starting_structure": "a calculated one from the Materials Project"}, "values": {"host_band_gap_eV": 5.29, "stable_charges": [3, 1, -1], "further_charges_may_be_stable": true, "transition_levels": [{"charges": "+3/+1", "above_valence_band_eV": 2.44, "below_conduction_band_eV": 2.85}, {"charges": "+1/-1", "above_valence_band_eV": 3.26, "below_conduction_band_eV": 2.03}]}, "ground_state": {"method": "r²SCAN", "program": "our DFT code", "energy_above_hull_meV_per_atom": 0, "magnetic_order": "none"}, "notes_on_the_results": {"notes": ["Charges from +3 to −1 were calculated, in a supercell of 80 atoms whose images lie 11.5 Å apart. There, at one mean-value k-point, away from Γ, VASP relaxed 17 defect structures with PBEsol, and then, with r²SCAN, the best at each charge that the defect held. A relaxation stops, often at its first step in the second functional, once it is predicted to gain under 4 meV more in the first or 8 meV in the second, and that gain is counted. One that runs out of steps may have up to 50 meV left. The size correction (after Kumagai and Oba) uses a static permittivity of 10.4 to 19.5 by axis. Of three sites it is on the one that is lowest at a charge of −1, by 0.06 and 0.98 eV in PBEsol. Its other charges were started only there, and on another site its levels may differ. Of the four sites that F has, only three were calculated.", "VASP then ran HSE06 on five of the defect's structures and on the perfect cell, with the atoms held. Those are the states that were stable in r²SCAN or might become so, and the hybrid hasn't tested any other charge. The valence-band top is the perfect cell's highest level, moved by r²SCAN's step from its k-point to the true top, and the gap of 5.3 eV is HSE06's by our DFT code. These values leave out spin–orbit coupling, which narrows the ground state's gap by 0.11 eV.", "As the Fermi level rises through the gap, the defect's charge goes from +3 to +1, then −1. (+3/+1) lies 2.44 eV above the valence-band top and 2.85 eV below the conduction-band bottom. It takes more than one electron at once (negative U), and there the charge +2 lies 0.27 eV higher. (+1/−1) lies 3.26 eV above the valence-band top and 2.03 eV below the conduction-band bottom. It takes more than one electron at once (negative U), and there the charge 0 lies 0.11 eV higher.", "Counting from the valence-band top, the study from r²SCAN's energies, in the same gap, has (+3/+1) at 2.36 eV; (+1/0) at 3.12 eV; (0/−1) at 3.20 eV.", "At a charge of −1, it has 1 W at 2.26 Å and 3 Ba at 2.95 to 3.20 Å, where F had 1 W at 2.06 Å and 2 Ba at 2.85 to 2.90 Å, and lies 0.3 Å off the site. At a charge of +1, it has 1 O at 1.71 Å and 1 Ba at 2.96 Å, where F had 1 W at 2.06 Å and 2 Ba at 2.85 to 2.90 Å (of which 1 Ba is now 3.18 Å away and 1 W is now 2.58 Å away), and lies 0.7 Å off the site, and one O atom has moved 0.8 Å towards the defect's site. At a charge of +3, it has 2 O at 1.59 to 1.64 Å, where F had 1 W at 2.06 Å and 2 Ba at 2.85 to 2.90 Å (of which 2 Ba are now 3.16 to 3.24 Å away and 1 W is now 2.55 Å away), and lies 1.1 Å off the site, and 2 O atoms have moved 0.7 to 0.8 Å towards the defect's site.", "At a charge of +2, HSE06 leaves a force of 0.9 eV/Å, net of any in the perfect cell, on an atom of a localised state that misses being stable by 0.27 eV, so that state might gain up to some tenths of an eV by relaxing.", "No charge more positive than +3 was calculated, though it may reach one, so a level may be missing. Only the nearest neighbours are listed, so longer bonds may be left out."], "on_the_method": {"known_error": "Only two deep acceptors' levels were checked, which were 0.06 and 0.13 eV deeper than measured."}}, "run_times": {"this_property": ["Our DFT code, r²SCAN single point (20 atoms, 32 k-points): 19 s on 4 vCPUs (Intel Xeon).", "Our DFT code, HSE06 single point with band energies (20 atoms, 18 k-points, bands at 2 k-points): 53 s on 16 vCPUs (AMD EPYC).", "Our DFT code, r²SCAN single point with band energies (20 atoms, 60 k-points, bands at 4 k-points): 28 s on 4 vCPUs (Intel Xeon).", "Our DFT code, r²SCAN DFPT Γ-point phonons, permittivity and Born charges with their ground state (20 atoms, 32 k-points, further k-points of its own for the field's response): 57 s on 16 vCPUs (AMD EPYC).", "pydefect, finite-size charge corrections, 22 runs: 1 to 3 s each on 4 vCPUs, summing to 43 s.", "Its runs, timed or not, include those on the perfect crystal, and the semilocal search for the defect's structures."]}}